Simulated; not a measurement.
{"step": "AlH(CH3)2Br* → AlH(CH3)Br* + CH3*", "face": "Al₃Ta(110)", "about": "Part of a network of reactions for the thermal atomic layer deposition of Al3Ta on itself. The slab was cut from the crystal at rev-vdW-DF2's lattice (a = 3.846, c = 8.550 Å), and is 8.1 Å thick, with its lowest 57% of atoms held and Al outermost. In rev-vdW-DF2 it had the lowest surface energy of 23 endings of 9 low-index faces that aren't polar, each in its smallest cell, at chemical potentials midway between those of the film's equilibria with its two neighbouring solids. In rev-vdW-DF2's tests of this slab with Cl, CO and an adatom, a finer k-mesh than the energies' moved an energy of adsorption by up to 0.01 eV (0.7%), a wider cell (where the site was the same) by 0.01 eV (0.6%), and more held layers by 0.04 eV (2.3%), where the percentages are of those energies' mean size.", "method": "Plane-wave PAW DFT in our DFT code. rev-vdW-DF2 made the structures and vibrations, from starts that learned potentials proposed, and r²SCAN+rVV10, optB88-vdW and RPBE are single points on those structures. optB88-vdW is close kin to rev-vdW-DF2, so their agreement shows little, and RPBE has no dispersion, so it binds large fragments too weakly. A star marks what is adsorbed. Each fragment is alone in its cell on a clean face, where a film that grows is crowded and rough. Energies are electronic, with no zero-point energy unless they say so. The slab is Al66Ta18, with its lowest 48 atoms held, in a cell of 1.40 nm² by 27.5 Å, with a dipole correction. Its k-mesh is 2×2 shifted for structures and 3×3 for energies, which are extrapolated from a Gaussian smearing of 0.2 eV. Each energy had a search for lower electronic states. rev-vdW-DF2's also tested for a magnet, and the other methods have spin only where it found one. Wavenumbers are with the slab held still, so by the reduced mass the stretch of a bond to one of its atoms is too low, by up to about half where that atom is much the lighter. Reactants and products are each at their lowest found, and apart, from runs that aren't among those timed here. Atoms count as bonded within 1.22 times the sum of their covalent radii plus 0.1 Å, and hollows of different stacking aren't told apart.", "search": "The learned potential PET-MAD began 18 scans and 40 guesses with the bonds half made, and refined the lowest, which it also tried at 24 other places. Another learned potential climbed from 32 copies of the lowest tops. DFT tried 3 of the lowest paths, and a lower one may exist. Moves between sites and conformers are taken to be faster than the step. One calculator jumped between all these structures, which is the likely cause of any warning on its trajectory's energy.", "known_errors": ["Against 15 barriers of small molecules on Ru, Rh, Ir and NiAl, derived from measurements (three are those of functionals that match molecular beams, one of them RPBE), the mean absolute error was 0.41 eV (46% of the mean size) in rev-vdW-DF2, 0.50 (55%) in r²SCAN+rVV10, 0.35 (39%) in optB88-vdW and 0.16 (18%) in RPBE. On average rev-vdW-DF2 put the 7 from the gas 0.56 eV (77%) too low, the 5 splittings on the surface 0.29 eV (31%) too low and the 3 recombinations 0.28 eV (22%) too high. In rev-vdW-DF2, 29 differences between them of over 0.2 eV (0.87 on average) were 58% off, and 86% had the right sign. So rev-vdW-DF2 missed our pass mark (0.2 eV and 25%, with differences under 50% off and 85% right in sign). RPBE met it. Trends between faces are barely tested. No measured case had a halogen, a precursor or a large ligand, or was on Mo or a silicide.", "In all 26 whole reactions that were checked against tabulated enthalpies (of metal halides, carbonyls and RuO₄), all four methods put the way from the gaseous precursor to the film too far uphill, by a mean 1.6 to 1.9 eV a molecule (47% to 57% of the mean size). Their spread doesn't show this error, and how it's shared among the steps is unknown.", "A random 162 steps were searched again on PET-MAD alone, about three times as hard and from another seed. In rev-vdW-DF2 its top was over 0.1 eV lower (about 14% of a typical barrier) in 24, and that much higher in 11. Only 10 of the lower ones were converged saddles that lead to the products, and those were at most 0.5 eV lower.", "As a test of the program alone, VASP made r²SCAN+rVV10 single points on the same structures for 1099 steps of smaller fragments without spin. Its barriers differed from our DFT code's by a mean 0.004 eV (0.6% of their mean size), and by at most 0.03."], "outcome": "The top is a saddle that was converged on DFT's forces, with a negative curvature along its mode. DFT relaxations from its two sides gave the structures before and after it. Those could stop at 0.05 eV/Å, so either may be a shelf and no true minimum.", "top_above_the_reactants_eV": {"rev-vdW-DF2": 0.5, "r²SCAN+rVV10": 0.43, "optB88-vdW": 0.68, "RPBE": 0.84, "range": "0.41 eV, 67% of their mean size (0.25 eV without RPBE)"}, "reaction_energy_eV": {"rev-vdW-DF2": -0.37, "r²SCAN+rVV10": -0.43, "optB88-vdW": -0.26, "RPBE": -0.24, "range": "0.19 eV, 58% of their mean size (0.17 eV without RPBE)", "signs": "agree"}, "rates": {"about": "By transition-state theory, at kT/h over the highest in free energy of the top and the two sides, with no tunnelling, diffusion or count of equivalent paths. Where two fragments meet, a constant is per site, and is to be multiplied by both coverages. The adsorbate's atoms vibrate harmonically on a rigid slab, with imaginary modes and those under 50 cm⁻¹ raised to that, which understates the entropy of what is loosely bound.", "°C": [200, 300, 400], "forward": {"rev-vdW-DF2_zero_point_change_to_the_top_eV": -0.02, "rev-vdW-DF2_prefactor_over_the_top_at_300_°C_per_s": "1.9e+11", "log10_rate_constant_per_s": {"rev-vdW-DF2": [6.1, 7.0, 7.6], "r²SCAN+rVV10": [6.9, 7.6, 8.2], "optB88-vdW": [4.2, 5.4, 6.3], "RPBE": [2.5, 4.0, 5.1], "range": [4.4, 3.6, 3.1], "range_without_RPBE": [2.7, 2.2, 1.9]}}, "backward": {"rev-vdW-DF2_zero_point_change_to_the_top_eV": 0.01, "rev-vdW-DF2_prefactor_over_the_top_at_300_°C_per_s": "2.2e+11", "log10_rate_constant_per_s": {"rev-vdW-DF2": [2.0, 3.6, 4.8], "r²SCAN+rVV10": [2.1, 3.7, 4.8], "optB88-vdW": [1.2, 3.0, 4.2], "RPBE": [-0.3, 1.7, 3.1], "range": [2.4, 2.0, 1.7], "range_without_RPBE": [0.9, 0.7, 0.6]}}}, "in_rev-vdW-DF2": {"apart": {"AlH(CH3)2Br*": "Br to 1 Al; H to 1 Al", "AlH(CH3)Br*": "Al to 3 Al and 1 Ta; Br to 1 Al; H to 1 Al", "CH3*": "C to 1 Al"}, "along_the_path": {"before": {"eV_against_the_top_on_the_structures_mesh": -0.02, "parting_Al1–C3_Å": 2.23, "bonded": "Al to 2 Al and 1 Ta; Br to 1 Al; C to 1 Al; H to 1 Al and 1 Ta"}, "top": {"eV_against_the_top_on_the_structures_mesh": 0.0, "parting_Al1–C3_Å": 2.61, "bonded": "Al to 2 Al and 1 Ta; Br to 1 Al; C to 1 Al; H to 1 Al and 1 Ta"}, "after": {"eV_against_the_top_on_the_structures_mesh": -0.08, "parting_Al1–C3_Å": 3.46, "bonded": "Al to 2 Al and 1 Ta; Br to 1 Al; C to 1 Al; H to 1 Ta"}}, "at_the_top": {"bonds_to_the_slab_Å": {"Al1–Al(s)": [2.69, 2.85], "Al1–Ta(s)": [2.78], "Br2–Al(s)": [2.62], "C3–Al(s)": [2.07], "H11–Ta(s)": [1.85], "H11–Al(s)": [2.0]}, "own_bonds_Å": {"Al1–Br2": 2.57, "Al1–C7": 1.97, "Al1–H11": 1.88}, "bader_charge_e": -1.35, "bader_charges_e": {"Al1": 1.72, "Br2": -0.8, "C3": -0.77, "C7": -0.7}, "work_function_eV": {"clean": 4.01, "with_it": 4.11}, "d_band_centre_of_the_bonded_atoms_when_clean_eV": 0.47, "largest_move_of_a_slab_atom_Å": 0.28, "wavenumbers_cm-1": "54i 35 58 96 116 138 162 168 187 215 239 252 411 512 574 600 629 658 677 780 1168 1195 1374 1389 1400 1405 1542 2853 2921 2925 3002 3004 3012", "structure_Å": "Al1 0.00 0.00 1.51; Br2 1.97 -1.21 2.63; C3 -0.08 2.51 2.23; H4 0.72 1.91 2.71; H5 0.31 3.54 2.28; H6 -0.96 2.46 2.89; C7 -1.38 -0.31 2.89; H8 -2.36 0.08 2.58; H9 -1.08 0.18 3.83; H10 -1.48 -1.39 3.09; H11 1.44 0.68 0.52; Ta(s) 0.79 0.19 -1.15; Al(s) -0.61 2.48 0.22; Al(s) -0.61 -2.09 -0.09; Al(s) 2.17 -1.99 0.14; Al(s) 2.24 2.40 -0.10"}}, "run_times": ["a search for a fragment's poses with the learned potential PET-MAD (95 atoms): 519 s on 16 vCPUs (AMD EPYC).", "a search for a step's saddles with the learned potential PET-MAD (95 atoms): 1,558 s on 16 vCPUs (Intel Xeon).", "rev-vdW-DF2 search for a saddle and its ends in our DFT code, with the learned potential PET-MAD choosing the steps, 2 runs (95 atoms): 900 to 1,550 s each on 16 vCPUs (Intel Xeon).", "rev-vdW-DF2 relaxation of a slab in our DFT code (84 atoms): 35 s on 16 vCPUs (AMD EPYC).", "rev-vdW-DF2 single point on a slab in our DFT code, with a search for lower electronic states, 3 runs (84 to 95 atoms): 17 to 232 s each on 16 vCPUs (AMD EPYC).", "r²SCAN+rVV10 single point on a slab in our DFT code, with a search for lower electronic states, 2 runs (84 to 95 atoms): 101 to 224 s each on 16 vCPUs (AMD EPYC).", "optB88-vdW single point on a slab in our DFT code, with a search for lower electronic states, 2 runs (84 to 95 atoms): 38 to 195 s each on 16 vCPUs (AMD EPYC, Intel Xeon).", "RPBE single point on a slab in our DFT code, with a search for lower electronic states, 2 runs (84 to 95 atoms): 43 to 64 s each on 16 vCPUs (AMD EPYC).", "searches for saddles and their ends with a learned potential, and not DFT (95 atoms): 33 s on one shared H100.", "rev-vdW-DF2 force constants of an adsorbate by finite differences in our DFT code, 2 runs (95 atoms): 476 to 666 s each on 16 vCPUs (AMD EPYC)."]}